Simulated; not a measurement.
{"material": "amorphous SiO₂/largely crystalline HfO₂ with an oxide layer of 75% Ca and 25% Na", "family": "dipole layers between amorphous silica and largely crystalline hafnia", "design": {"dopant": "Ca", "codopant": "Na", "share": 25}, "added_cations_1e14_per_cm2": {"Ca": 5.44, "Na": 1.81}, "method": "Learned potentials made this structure. NEP89 quenched the two films, and PET-MAD relaxed them, and then, with every mass set to 25 u, melted the middle of the stack at 5000 K, held it at 3200 K for 4.5 ps, cooled it to 1400 K in 9 ps and then to 100 K, and relaxed it. r²SCAN at 500 eV (PAW, Γ point, dipole correction) then relaxed it for up to 12 steps, towards 0.12 eV/Å. Atoms tagged 0 stayed where the potentials put them, and those tagged 2 moved as one body. The undoped stacks' and crystalline oxides' values were calculated beforehand in the DFT code, with the same PAW files. A threshold shift is the vacuum step of a blank, which is the same stack with a layer of HfO₂, less this stack's.", "check_against_measurements": "This method missed its check: for six elements, differences between mean shifts were 0.32 V off, where 0.25 was allowed and predicting no change gives 0.44. That supports a large change's direction, and not its size. The other quantities are unchecked. No measured shift was compared for Ca. No measured shift was compared for Na.", "limits": "There is no silicon channel, gate metal or fixed charge, and the layer was put at the interface by hand. The potentials have no explicit long-range electrostatics. PET-MAD's energies favour large dipoles more than r²SCAN's do, so it probably exaggerates differences between layers. The slab's free faces can set its gap. The melt's height is fixed by an assumed volume for each oxide, which the added thickness mostly repeats.", "note": "This is one small glass. Its step scatters from glass to glass by 0.6 to 1.2 V, depending on the layer, so only the mean of many is a prediction. A state's shares are as the DFT code divides it among the atoms, and another division would give other shares.", "zero_of_the_shifts": "The blank only adds HfO₂ to HfO₂, which should shift nothing, yet its vacuum step lies 0.26 ± 0.05 V from that of the stack with no layer, for an unknown cause. So the zero of these shifts is unsure by about that much, and those from the blank were mostly more negative than the measured ones.", "threshold_shift_of_all_cells_V": {"mean": -1.138, "standard_error": 0.086, "cells": 128, "mean_from_the_stack_with_no_layer": -0.874}, "r2SCAN": {"vacuum_step_hafnia_less_silica_eV": -0.694, "slab_gap_eV": 4.211, "highest_filled_state_shares": {"O": 0.95, "Si": 0.01, "Hf": 0.02, "Ca": 0.02, "Na": 0.01}, "lowest_empty_state_shares": {"O": 0.45, "Si": 0.0, "Hf": 0.51, "Ca": 0.02, "Na": 0.02}, "threshold_shift_V": -0.658, "largest_force_left_eV_per_angstrom": 0.086, "dopants": {"Ca": {"effective_coordination_number": 4.54, "oxygen_bond_angstrom": 2.327, "share_of_its_oxygens_on_Si": 0.52, "share_of_its_oxygens_on_Hf": 0.62}, "Na": {"effective_coordination_number": 3.66, "oxygen_bond_angstrom": 2.29, "share_of_its_oxygens_on_Si": 0.12, "share_of_its_oxygens_on_Hf": 0.88}}, "Si_O_Si_bridges": 43, "oxygens_on_one_Si": 10, "O_O_bonds": 0}, "structure_from_the_learned_potentials": {"cell_angstrom": [10.5, 10.5, 28.0], "elements": "O O O O Si O O Si O Si O Si O O O O O Si Si O O Si Si Si O Si O O O Si O O O Si Si O O O Si O Si O O Si O Si O O Si O O O O O Si O O O O O O Si O Si Si O O O Si O O Si O O Hf O O O O O Hf O Hf Hf O O O Hf Hf O Hf Hf O O Hf Hf O O O O O O O O O Hf O O Hf Hf O O O O O O O Hf O O O Hf Hf Hf O Hf Hf O O O Hf O O O Hf O O O Hf O Hf O Hf O O O Ca Ca Ca O Ca Ca Ca O O O O Na Na", "tags": "111010101100111010101010011111110101000001110000000000011001110011110001112212122212112122222111111122121221212212112121112111222212211221112122111111111111111", "positions_angstrom": [[4.456, 5.15, 11.708], [7.544, 8.251, 9.45], [9.812, 2.692, 11.787], [5.884, 2.443, 5.374], [0.562, 1.737, 11.361], [0.564, 1.267, 5.289], [7.243, 2.134, 12.264], [8.22, 1.629, 8.174], [8.777, 6.014, 9.244], [4.489, 4.996, 10.138], [4.979, 0.571, 7.14], [3.121, 4.092, 7.557], [7.917, 6.882, 11.607], [0.398, 9.392, 9.553], [0.278, 8.099, 11.811], [8.508, 2.124, 5.135], [2.13, 6.248, 11.847], [9.2, 8.319, 5.751], [1.417, 8.288, 8.883], [8.0, 7.351, 5.145], [5.596, 0.899, 9.744], [5.835, 0.018, 8.393], [7.453, 8.364, 11.078], [1.862, 1.843, 8.651], [3.276, 1.653, 5.505], [4.372, 7.808, 8.895], [8.636, 9.493, 11.289], [3.306, 4.869, 8.995], [10.186, 5.549, 11.418], [0.824, 6.72, 11.136], [8.359, 2.022, 9.732], [0.906, 6.886, 9.518], [7.012, 6.582, 7.422], [8.662, 5.682, 10.825], [3.934, 6.487, 6.044], [2.963, 8.422, 9.479], [9.583, 1.3, 7.371], [5.411, 6.386, 5.35], [4.66, 1.943, 6.324], [0.157, 7.94, 5.102], [6.974, 6.236, 5.821], [0.319, 0.215, 11.824], [3.187, 1.828, 9.577], [8.265, 2.715, 11.209], [1.915, 0.639, 7.56], [9.534, 1.0, 5.767], [1.792, 3.168, 7.689], [2.84, 7.321, 5.185], [8.152, 7.243, 8.383], [7.395, 0.229, 7.986], [2.162, 9.77, 5.299], [4.149, 7.168, 7.486], [7.429, 4.682, 5.503], [3.195, 5.057, 6.269], [1.643, 8.293, 5.682], [4.45, 1.766, 11.976], [4.982, 6.612, 9.829], [9.048, 9.944, 5.5], [7.467, 2.858, 7.416], [7.889, 4.307, 11.084], [5.221, 3.503, 10.025], [3.167, 5.274, 14.734], [4.41, 3.12, 7.413], [1.981, 0.748, 5.914], [4.59, 2.016, 10.372], [0.678, 1.826, 9.742], [5.353, 9.04, 8.688], [1.79, 2.267, 12.23], [7.337, 3.072, 5.808], [9.196, 7.953, 7.354], [1.437, 8.235, 7.279], [10.242, 9.426, 11.07], [3.385, 3.846, 13.941], [0.699, 8.667, 19.216], [2.386, 0.504, 22.47], [0.633, 6.903, 22.894], [3.336, 10.058, 13.763], [2.389, 9.751, 20.886], [7.489, 8.445, 19.081], [5.887, 9.758, 20.882], [9.385, 0.505, 22.468], [5.886, 7.231, 21.083], [9.078, 1.32, 18.784], [5.886, 0.508, 22.466], [7.505, 5.147, 17.587], [1.46, 1.552, 15.18], [5.886, 1.981, 21.076], [5.856, 9.819, 18.835], [7.637, 8.345, 21.366], [7.637, 4.462, 22.839], [5.886, 5.757, 22.471], [0.638, 3.09, 21.368], [4.137, 4.462, 22.843], [9.882, 6.312, 18.454], [3.068, 1.488, 13.721], [1.09, 2.419, 16.986], [9.398, 8.107, 16.407], [4.813, 1.582, 14.798], [6.298, 7.706, 15.89], [9.478, 2.683, 17.152], [0.636, 4.46, 22.839], [9.387, 7.226, 21.073], [7.96, 3.207, 19.293], [7.639, 6.905, 22.893], [4.971, 5.624, 18.255], [7.637, 3.095, 21.365], [2.386, 7.223, 21.08], [9.063, 10.272, 17.47], [4.135, 8.343, 21.37], [9.559, 4.405, 18.58], [7.636, 9.713, 22.841], [0.635, 9.71, 22.837], [5.973, 10.251, 16.791], [2.386, 1.974, 21.078], [7.24, 0.766, 19.094], [4.262, 3.328, 19.262], [4.134, 6.903, 22.898], [6.155, 4.119, 18.81], [9.387, 1.976, 21.078], [0.242, 2.847, 19.278], [4.098, 0.488, 18.385], [4.773, 1.583, 16.781], [4.136, 3.094, 21.368], [3.177, 4.527, 18.087], [6.04, 2.945, 17.179], [9.409, 8.212, 18.434], [2.386, 5.754, 22.471], [5.886, 4.509, 20.884], [4.136, 1.654, 22.894], [4.138, 9.712, 22.843], [2.467, 9.675, 18.627], [7.635, 1.655, 22.892], [9.384, 9.754, 20.883], [4.013, 6.61, 14.264], [7.649, 9.238, 16.056], [9.387, 4.503, 20.882], [0.636, 1.652, 22.897], [7.812, 10.132, 14.447], [6.0, 5.776, 16.265], [1.1, 0.68, 17.913], [9.386, 5.756, 22.465], [1.168, 4.483, 17.616], [0.637, 8.34, 21.365], [2.388, 4.502, 20.887], [2.323, 8.918, 16.798], [6.086, 8.794, 11.762], [5.582, 3.75, 13.012], [4.057, 8.608, 15.395], [4.137, 7.324, 12.15], [6.53, 4.696, 14.806], [6.22, 0.28, 12.932], [0.54, 9.955, 15.873], [1.276, 4.386, 12.853], [1.573, 5.47, 14.76], [3.838, 5.186, 16.252], [4.17, 8.592, 19.229], [3.093, 2.774, 17.055], [0.556, 6.441, 16.385], [7.776, 3.037, 15.657]]}, "structure_after_r2SCAN": {"cell_angstrom": [10.5, 10.5, 28.0], "elements": "O O O O Si O O Si O Si O Si O O O O O Si Si O O Si Si Si O Si O O O Si O O O Si Si O O O Si O Si O O Si O Si O O Si O O O O O Si O O O O O O Si O Si Si O O O Si O O Si O O Hf O O O O O Hf O Hf Hf O O O Hf Hf O Hf Hf O O Hf Hf O O O O O O O O O Hf O O Hf Hf O O O O O O O Hf O O O Hf Hf Hf O Hf Hf O O O Hf O O O Hf O O O Hf O Hf O Hf O O O Ca Ca Ca O Ca Ca Ca O O O O Na Na", "tags": "111010101100111010101010011111110101000001110000000000011001110011110001112212122212112122222111111122121221212212112121112111222212211221112122111111111111111", "positions_angstrom": [[4.545, 5.123, 11.684], [7.558, 8.24, 9.463], [9.892, 2.658, 11.802], [5.884, 2.443, 5.374], [0.651, 1.708, 11.4], [0.564, 1.267, 5.289], [7.335, 2.112, 12.241], [8.22, 1.629, 8.174], [8.806, 6.015, 9.23], [4.533, 4.991, 10.113], [4.979, 0.571, 7.14], [3.121, 4.092, 7.557], [8.007, 6.858, 11.608], [0.436, 9.388, 9.547], [0.358, 8.059, 11.78], [8.508, 2.124, 5.135], [2.236, 6.237, 11.757], [9.2, 8.319, 5.751], [1.444, 8.286, 8.877], [8.0, 7.351, 5.145], [5.616, 0.895, 9.735], [5.835, 0.018, 8.393], [7.528, 8.338, 11.092], [1.862, 1.843, 8.651], [3.276, 1.653, 5.505], [4.389, 7.81, 8.889], [8.713, 9.463, 11.283], [3.324, 4.868, 8.991], [10.274, 5.513, 11.383], [0.898, 6.686, 11.091], [8.412, 2.016, 9.722], [0.942, 6.869, 9.476], [7.012, 6.582, 7.422], [8.745, 5.661, 10.811], [3.934, 6.487, 6.044], [2.986, 8.43, 9.47], [9.583, 1.3, 7.371], [5.411, 6.386, 5.35], [4.66, 1.943, 6.324], [0.157, 7.94, 5.102], [6.974, 6.236, 5.821], [0.41, 0.178, 11.843], [3.211, 1.844, 9.556], [8.361, 2.697, 11.201], [1.915, 0.639, 7.56], [9.534, 1.0, 5.767], [1.792, 3.168, 7.689], [2.84, 7.321, 5.185], [8.152, 7.243, 8.383], [7.395, 0.229, 7.986], [2.162, 9.77, 5.299], [4.149, 7.168, 7.486], [7.429, 4.682, 5.503], [3.195, 5.057, 6.269], [1.643, 8.293, 5.682], [4.547, 1.807, 11.928], [5.007, 6.613, 9.809], [9.048, 9.944, 5.5], [7.467, 2.858, 7.416], [7.974, 4.286, 11.077], [5.273, 3.509, 9.95], [3.458, 5.276, 14.715], [4.41, 3.12, 7.413], [1.981, 0.748, 5.914], [4.63, 2.039, 10.328], [0.717, 1.801, 9.773], [5.374, 9.034, 8.677], [1.892, 2.232, 12.253], [7.337, 3.072, 5.808], [9.196, 7.953, 7.354], [1.437, 8.235, 7.279], [10.315, 9.403, 11.076], [3.639, 3.822, 13.953], [1.208, 8.562, 19.094], [2.914, 0.428, 22.352], [1.161, 6.827, 22.776], [3.547, 10.036, 13.712], [2.917, 9.675, 20.767], [7.981, 8.392, 18.972], [6.415, 9.682, 20.764], [9.913, 0.429, 22.35], [6.414, 7.155, 20.965], [9.559, 1.275, 18.681], [6.414, 0.432, 22.348], [7.922, 5.072, 17.416], [1.806, 1.533, 15.151], [6.414, 1.905, 20.958], [6.355, 9.762, 18.722], [8.165, 8.269, 21.248], [8.165, 4.386, 22.721], [6.414, 5.681, 22.352], [1.166, 3.014, 21.25], [4.665, 4.386, 22.724], [10.258, 6.285, 18.298], [3.309, 1.471, 13.675], [1.564, 2.38, 16.98], [9.878, 8.102, 16.271], [5.103, 1.512, 14.697], [6.709, 7.685, 15.816], [9.964, 2.673, 17.065], [1.164, 4.384, 22.721], [9.915, 7.15, 20.955], [8.474, 3.157, 19.178], [8.167, 6.829, 22.774], [5.444, 5.53, 18.174], [8.165, 3.019, 21.247], [2.914, 7.147, 20.961], [9.538, 10.247, 17.344], [4.663, 8.267, 21.251], [10.079, 4.368, 18.494], [8.164, 9.636, 22.722], [1.163, 9.634, 22.718], [6.476, 10.243, 16.686], [2.914, 1.897, 20.96], [7.749, 0.701, 19.026], [4.778, 3.238, 19.158], [4.662, 6.827, 22.78], [6.656, 4.018, 18.68], [9.915, 1.9, 20.96], [0.778, 2.765, 19.164], [4.58, 0.42, 18.281], [5.214, 1.519, 16.68], [4.664, 3.018, 21.249], [3.637, 4.484, 18.073], [6.536, 2.809, 17.076], [9.885, 8.203, 18.309], [2.914, 5.678, 22.353], [6.414, 4.433, 20.766], [4.663, 1.577, 22.776], [4.665, 9.636, 22.725], [2.966, 9.602, 18.54], [8.163, 1.579, 22.773], [9.912, 9.678, 20.764], [4.271, 6.602, 14.178], [8.098, 9.184, 15.902], [9.915, 4.427, 20.763], [1.164, 1.576, 22.779], [8.11, 10.031, 14.269], [6.377, 5.771, 16.206], [1.605, 0.6, 17.838], [9.914, 5.68, 22.347], [1.624, 4.474, 17.593], [1.165, 8.264, 21.247], [2.916, 4.426, 20.768], [2.818, 8.845, 16.716], [6.165, 8.765, 11.78], [5.782, 3.756, 12.974], [4.477, 8.593, 15.27], [4.232, 7.328, 12.095], [6.808, 4.691, 14.717], [6.399, 0.256, 12.933], [1.032, 9.903, 15.813], [1.523, 4.394, 12.846], [1.865, 5.484, 14.708], [4.164, 5.238, 16.215], [4.689, 8.523, 19.116], [3.557, 2.754, 16.999], [1.046, 6.484, 16.392], [8.249, 3.194, 15.612]]}, "run_times": ["melt and quench of 2 cells with the learned potential PET-MAD, 64 runs (159 atoms): 2,047 to 5,089 s each on 4 vCPUs (AMD EPYC, Intel Xeon).", "r²SCAN relaxation, 128 runs (159 atoms): 94 to 1,174 s each on 16 vCPUs (AMD EPYC, Intel Xeon).", "HSE06 single point, 4 runs (159 atoms): 416 to 817 s each on 16 vCPUs (AMD EPYC, Intel Xeon)."]}